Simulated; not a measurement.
{"series": "Core levels of the products of the adsorption of Hacac on Si(111)", "what_changes": "how the surface is ended", "about": "These values are gathered from the members' own records, and the series may have further members that aren't given here. A pair of members is compared in the methods that have both. The methods disagree on it if two put it in opposite orders, each by more than any stated margin, and it's otherwise too close to tell if one is within that margin. Signs are counted likewise. A percentage is null where the mean size is within the margin. Agreement between methods doesn't show that they're right.", "quantities": [{"quantity": "O 1s binding energy from the clean face's vacuum level, in eV", "methods_and_checks": ["Plane-wave PAW DFT in VASP 6.6.1, as the difference of total energies with and without a core hole, corrected on a surface for the hole's periodic images. Each functional takes the same structure, which r²SCAN+rVV10 in our DFT code relaxed, mostly from a learned potential's proposal. Each element's binding energies are tied to one measured line, so the functionals' agreement on their size shows little, and it's their changes between members that test them. The runs have a frozen core, and on our test molecules r²SCAN's 2p shifts of Al, Si, P and S were on average 6 to 7% larger than all-electron PySCF's, by up to 0.6 eV, and some metals' were off by as large a share or more. A small shift whose initial- and final-state parts nearly cancel can be off by a larger one. A member with unlike atoms of an element gives the sort that its note names. Unless the quantity names an element, that atom can be of another element from one member to the next, as the one that binds comes first. Outside metals each face has its own zero, its vacuum level, so a change of binding energy between faces includes that of their potentials, and spectra wouldn't show it as it stands. Members can differ in their site and coverage, and their own records have the known errors."], "members": [{"member": "bare Si(111), with adatoms and rest atoms (2×2)", "note": "1s of O in C5H7O2, bonded to C, and to Si of the surface; its own record has a doubt. Its energy was slow to settle, probably as electrons drifted into a level that the hole pulls down, so every functional's value may include some or all of that transfer.", "HSE06": 537.72, "PBEsol": 537.58}, {"member": "Si(111), with one H on each top Si atom", "note": "1s of O in C5H9O2, bonded to C, and to Si of the surface", "r²SCAN": 536.37, "HSE06": 536.32, "PBEsol": 536.46}]}, {"quantity": "shift from free Hacac's O bonded to C, in eV", "methods_and_checks": ["Plane-wave PAW DFT in VASP 6.6.1, as the difference of total energies with and without a core hole, corrected on a surface for the hole's periodic images. Each functional takes the same structure, which r²SCAN+rVV10 in our DFT code relaxed, mostly from a learned potential's proposal. Each element's binding energies are tied to one measured line, so the functionals' agreement on their size shows little, and it's their changes between members that test them. The runs have a frozen core, and on our test molecules r²SCAN's 2p shifts of Al, Si, P and S were on average 6 to 7% larger than all-electron PySCF's, by up to 0.6 eV, and some metals' were off by as large a share or more. A small shift whose initial- and final-state parts nearly cancel can be off by a larger one. A member with unlike atoms of an element gives the sort that its note names. Unless the quantity names an element, that atom can be of another element from one member to the next, as the one that binds comes first. Outside metals each face has its own zero, its vacuum level, so a change of binding energy between faces includes that of their potentials, and spectra wouldn't show it as it stands. Members can differ in their site and coverage, and their own records have the known errors."], "members": [{"member": "bare Si(111), with adatoms and rest atoms (2×2)", "note": "1s of O in C5H7O2, bonded to C, and to Si of the surface; counted from free Hacac's O bonded to C; its own record has a doubt. Its energy was slow to settle, probably as electrons drifted into a level that the hole pulls down, so every functional's value may include some or all of that transfer.", "HSE06": 0.53, "PBEsol": 0.25}, {"member": "Si(111), with one H on each top Si atom", "note": "1s of O in C5H9O2, bonded to C, and to Si of the surface; counted from free Hacac's O bonded to C", "HSE06": -0.86, "PBEsol": -0.87}]}, {"quantity": "C 1s binding energy from the clean face's vacuum level, in eV", "methods_and_checks": ["Plane-wave PAW DFT in VASP 6.6.1, as the difference of total energies with and without a core hole, corrected on a surface for the hole's periodic images. Each functional takes the same structure, which r²SCAN+rVV10 in our DFT code relaxed, mostly from a learned potential's proposal. Each element's binding energies are tied to one measured line, so the functionals' agreement on their size shows little, and it's their changes between members that test them. The runs have a frozen core, and on our test molecules r²SCAN's 2p shifts of Al, Si, P and S were on average 6 to 7% larger than all-electron PySCF's, by up to 0.6 eV, and some metals' were off by as large a share or more. A small shift whose initial- and final-state parts nearly cancel can be off by a larger one. A member with unlike atoms of an element gives the sort that its note names. Unless the quantity names an element, that atom can be of another element from one member to the next, as the one that binds comes first. Outside metals each face has its own zero, its vacuum level, so a change of binding energy between faces includes that of their potentials, and spectra wouldn't show it as it stands. Members can differ in their site and coverage, and their own records have the known errors."], "members": [{"member": "bare Si(111), with adatoms and rest atoms (2×2)", "note": "1s of C in C5H7O2, bonded to O and 2 C; its own record has a doubt. Its energy was slow to settle, probably as electrons drifted into a level that the hole pulls down, so every functional's value may include some or all of that transfer.", "r²SCAN": 291.07, "HSE06": 291.35, "PBEsol": 290.97}, {"member": "Si(111), with one H on each top Si atom", "note": "1s of C in C5H9O2, bonded to H, O and 2 C", "r²SCAN": 291.06, "HSE06": 291.12, "PBEsol": 291.04}], "agreement": {"margin": 0.1, "all methods": {"on_each_member's_sign": {"agree": 2, "disagree": 0}, "on_each_pair's_order": {"agree": 0, "disagree": 0, "too_close_to_tell": 1}}, "HSE06 against r²SCAN": {"on_each_member's_sign": {"agree": 2, "disagree": 0}, "on_each_pair's_order": {"agree": 0, "disagree": 0, "too_close_to_tell": 1}, "mean_difference": 0.17, "mean_absolute_difference_as_percent_of_the_mean_size": 0.1, "mean_absolute_difference_in_changes_between_members_as_percent_of_their_mean_size": null}, "PBEsol against r²SCAN": {"on_each_member's_sign": {"agree": 2, "disagree": 0}, "on_each_pair's_order": {"agree": 0, "disagree": 0, "too_close_to_tell": 1}, "mean_difference": -0.06, "mean_absolute_difference_as_percent_of_the_mean_size": 0.0, "mean_absolute_difference_in_changes_between_members_as_percent_of_their_mean_size": null}}}, {"quantity": "shift from free Hacac's C bonded to O and 2 C, in eV", "methods_and_checks": ["Plane-wave PAW DFT in VASP 6.6.1, as the difference of total energies with and without a core hole, corrected on a surface for the hole's periodic images. Each functional takes the same structure, which r²SCAN+rVV10 in our DFT code relaxed, mostly from a learned potential's proposal. Each element's binding energies are tied to one measured line, so the functionals' agreement on their size shows little, and it's their changes between members that test them. The runs have a frozen core, and on our test molecules r²SCAN's 2p shifts of Al, Si, P and S were on average 6 to 7% larger than all-electron PySCF's, by up to 0.6 eV, and some metals' were off by as large a share or more. A small shift whose initial- and final-state parts nearly cancel can be off by a larger one. A member with unlike atoms of an element gives the sort that its note names. Unless the quantity names an element, that atom can be of another element from one member to the next, as the one that binds comes first. Outside metals each face has its own zero, its vacuum level, so a change of binding energy between faces includes that of their potentials, and spectra wouldn't show it as it stands. Members can differ in their site and coverage, and their own records have the known errors."], "members": [{"member": "bare Si(111), with adatoms and rest atoms (2×2)", "note": "1s of C in C5H7O2, bonded to O and 2 C; counted from free Hacac's C bonded to O and 2 C (the mean of 2 such atoms, at 292.87 eV in r²SCAN); its own record has a doubt. Its energy was slow to settle, probably as electrons drifted into a level that the hole pulls down, so every functional's value may include some or all of that transfer.", "r²SCAN": -1.79, "HSE06": -1.69, "PBEsol": -1.88}, {"member": "Si(111), with one H on each top Si atom", "note": "1s of C in C5H9O2, bonded to H, O and 2 C; counted from free Hacac's C bonded to O and 2 C (the one at 292.87 eV in r²SCAN, 1.25, 1.43 and 1.50 Å from its heavy neighbours)", "r²SCAN": -1.8, "HSE06": -1.96, "PBEsol": -1.8}], "agreement": {"margin": 0.1, "all methods": {"on_each_member's_sign": {"agree": 2, "disagree": 0}, "on_each_pair's_order": {"agree": 0, "disagree": 0, "too_close_to_tell": 1}}, "HSE06 against r²SCAN": {"on_each_member's_sign": {"agree": 2, "disagree": 0}, "on_each_pair's_order": {"agree": 0, "disagree": 0, "too_close_to_tell": 1}, "mean_difference": -0.03, "mean_absolute_difference_as_percent_of_the_mean_size": 7.2, "mean_absolute_difference_in_changes_between_members_as_percent_of_their_mean_size": null}, "PBEsol against r²SCAN": {"on_each_member's_sign": {"agree": 2, "disagree": 0}, "on_each_pair's_order": {"agree": 0, "disagree": 0, "too_close_to_tell": 1}, "mean_difference": -0.045, "mean_absolute_difference_as_percent_of_the_mean_size": 2.5, "mean_absolute_difference_in_changes_between_members_as_percent_of_their_mean_size": null}}}, {"quantity": "shift from free Hacac's C bonded to 3 H and C, in eV", "methods_and_checks": ["Plane-wave PAW DFT in VASP 6.6.1, as the difference of total energies with and without a core hole, corrected on a surface for the hole's periodic images. Each functional takes the same structure, which r²SCAN+rVV10 in our DFT code relaxed, mostly from a learned potential's proposal. Each element's binding energies are tied to one measured line, so the functionals' agreement on their size shows little, and it's their changes between members that test them. The runs have a frozen core, and on our test molecules r²SCAN's 2p shifts of Al, Si, P and S were on average 6 to 7% larger than all-electron PySCF's, by up to 0.6 eV, and some metals' were off by as large a share or more. A small shift whose initial- and final-state parts nearly cancel can be off by a larger one. A member with unlike atoms of an element gives the sort that its note names. Unless the quantity names an element, that atom can be of another element from one member to the next, as the one that binds comes first. Outside metals each face has its own zero, its vacuum level, so a change of binding energy between faces includes that of their potentials, and spectra wouldn't show it as it stands. Members can differ in their site and coverage, and their own records have the known errors."], "members": [{"member": "bare Si(111), with adatoms and rest atoms (2×2)", "note": "1s of C in C5H7O2, bonded to 3 H and C; counted from free Hacac's C bonded to 3 H and C (the mean of 2 such atoms, at 291.05 eV in r²SCAN, which lie from 290.88 to 291.21); its own record has a doubt. Its energy was slow to settle, probably as electrons drifted into a level that the hole pulls down, so every functional's value may include some or all of that transfer.", "HSE06": -0.78, "PBEsol": -0.95}, {"member": "Si(111), with one H on each top Si atom", "note": "1s of C in C5H9O2, bonded to 3 H and C; counted from free Hacac's C bonded to 3 H and C (the one at 290.88 eV in r²SCAN, 1.50 Å from its heavy neighbour). Of its like atoms that share a line, only the one with the hole gives the shift. They differ in the gas, so a step to another member can include a change of atom.", "r²SCAN": -1.51, "HSE06": -1.57, "PBEsol": -1.52}]}, {"quantity": "shift from free Hacac's C bonded to H and 2 C, in eV", "methods_and_checks": ["Plane-wave PAW DFT in VASP 6.6.1, as the difference of total energies with and without a core hole, corrected on a surface for the hole's periodic images. Each functional takes the same structure, which r²SCAN+rVV10 in our DFT code relaxed, mostly from a learned potential's proposal. Each element's binding energies are tied to one measured line, so the functionals' agreement on their size shows little, and it's their changes between members that test them. The runs have a frozen core, and on our test molecules r²SCAN's 2p shifts of Al, Si, P and S were on average 6 to 7% larger than all-electron PySCF's, by up to 0.6 eV, and some metals' were off by as large a share or more. A small shift whose initial- and final-state parts nearly cancel can be off by a larger one. A member with unlike atoms of an element gives the sort that its note names. Unless the quantity names an element, that atom can be of another element from one member to the next, as the one that binds comes first. Outside metals each face has its own zero, its vacuum level, so a change of binding energy between faces includes that of their potentials, and spectra wouldn't show it as it stands. Members can differ in their site and coverage, and their own records have the known errors."], "members": [{"member": "bare Si(111), with adatoms and rest atoms (2×2)", "note": "1s of C in C5H7O2, bonded to H and 2 C; counted from free Hacac's C bonded to H and 2 C; its own record has a doubt. Its energy was slow to settle, probably as electrons drifted into a level that the hole pulls down, so every functional's value may include some or all of that transfer.", "HSE06": -0.25, "PBEsol": -0.59}, {"member": "Si(111), with one H on each top Si atom", "note": "1s of C in C5H9O2, bonded to H and 2 C; counted from free Hacac's C bonded to H and 2 C", "r²SCAN": -1.62, "HSE06": -1.61, "PBEsol": -1.64}]}, {"quantity": "shift from the substrate's own line, of a surface atom that the species has changed, in eV", "methods_and_checks": ["Plane-wave PAW DFT in VASP 6.6.1, as the difference of total energies with and without a core hole, corrected on a surface for the hole's periodic images. Each functional takes the same structure, which r²SCAN+rVV10 in our DFT code relaxed, mostly from a learned potential's proposal. Each element's binding energies are tied to one measured line, so the functionals' agreement on their size shows little, and it's their changes between members that test them. The runs have a frozen core, and on our test molecules r²SCAN's 2p shifts of Al, Si, P and S were on average 6 to 7% larger than all-electron PySCF's, by up to 0.6 eV, and some metals' were off by as large a share or more. A small shift whose initial- and final-state parts nearly cancel can be off by a larger one. A member with unlike atoms of an element gives the sort that its note names. Unless the quantity names an element, that atom can be of another element from one member to the next, as the one that binds comes first. Outside metals each face has its own zero, its vacuum level, so a change of binding energy between faces includes that of their potentials, and spectra wouldn't show it as it stands. Members can differ in their site and coverage, and their own records have the known errors."], "members": [{"member": "bare Si(111), with adatoms and rest atoms (2×2)", "note": "2p3/2 of surface Si bonded to 2 Si, and to 2 O of the species", "r²SCAN": 2.12, "HSE06": 2.22, "PBEsol": 1.87}, {"member": "Si(111), with one H on each top Si atom", "note": "2p3/2 of surface Si bonded to 3 Si, and to O of the species", "r²SCAN": 0.79, "HSE06": 0.8, "PBEsol": 0.71}], "agreement": {"margin": 0.1, "all methods": {"on_each_member's_sign": {"agree": 2, "disagree": 0}, "on_each_pair's_order": {"agree": 1, "disagree": 0}}, "HSE06 against r²SCAN": {"on_each_member's_sign": {"agree": 2, "disagree": 0}, "on_each_pair's_order": {"agree": 1, "disagree": 0}, "mean_difference": 0.055, "mean_absolute_difference_as_percent_of_the_mean_size": 3.8, "mean_absolute_difference_in_changes_between_members_as_percent_of_their_mean_size": 6.8}, "PBEsol against r²SCAN": {"on_each_member's_sign": {"agree": 2, "disagree": 0}, "on_each_pair's_order": {"agree": 1, "disagree": 0}, "mean_difference": -0.165, "mean_absolute_difference_as_percent_of_the_mean_size": 11.3, "mean_absolute_difference_in_changes_between_members_as_percent_of_their_mean_size": 12.8}}}]}